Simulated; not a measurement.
{"series": "a proton's hop in amorphous InGaZnO₄, towards the channel's middle, in a stack of amorphous SiO₂ on amorphous InGaZnO₄ (model 2), by its depth at interface 1, amorphous InGaZnO₄ under amorphous SiO₂", "what_changes": "its depth, and with it the local bonds and strain, which differ from site to site", "about": "These values are gathered from the members' own records, and the series may have further members that aren't given here. A pair of members is compared in the methods that have both. The methods disagree on it if two put it in opposite orders, each by more than any stated margin, and it's otherwise too close to tell if one is within that margin. Signs are counted likewise. A percentage is null where the mean size is within the margin. Agreement between methods doesn't show that they're right.", "quantities": [{"quantity": "the barrier from the start, in eV", "methods_and_checks": ["Plane-wave PAW DFT, with waves that fade out about a cutoff of 510 eV and end at 561, the one k-point (¼, ¼, ¼) and 0.01 eV of Gaussian smearing. A learned potential proposed each route, and r²SCAN and HSE06 each relaxed its ends and its elastic band, unless a member's note says otherwise. The other hybrids are single points on HSE06's path, and the other functionals on r²SCAN's. Each member has its own lowest route, so the partner atoms can differ, as well as what the series changes. A route has a start and an end. Each is this route's own local minimum, with the reactants or the products side by side, and their lowest form can lie well under it. Against 10 measured activation energies of H₂'s reaction with dangling bonds and of the H's loss, with zero-point terms, HSE06 was 0.35 eV off on average (16% of their size). That missed our marks, but beat predicting no change between like cases. The others' mean misses were: HISS 0.36 eV (17%), r²SCAN 0.39 eV (18%). At the Si and Ge of a channel, its barriers counted from H₂ in the gas were on average 0.33 eV too low (21%), and its energies to free an H atom 0.48 eV too high (18%). Some of the measured barriers count from H₂ dissolved in the oxide, which could move that first error by 0.1 eV (6%) either way. Those are all in Si, SiGe, SiC or SiO₂, and no other material's, passivant's or step's energy was checked."], "members": [{"member": "at a depth of 1.2 Å (O76, which was bonded to two Zn and one In)", "note": "The two paths differ in whether Zn59–O77 changes, so some of the functionals' spread may come from that.", "HSE06": 0.06, "HISS": 0.08, "r²SCAN": 0.04}, {"member": "at a depth of 2.3 Å (O106, which was bonded to one Ga, one In and one Zn)", "HSE06": 1.37, "HISS": 1.44, "r²SCAN": 1.34}, {"member": "at a depth of 3.2 Å (O131, which was bonded to two Ga and one Zn)", "HSE06": 0.39, "HISS": 0.46, "r²SCAN": 0.35}, {"member": "at a depth of 4.2 Å (O202, which was bonded to three Ga)", "note": "In HSE06 and r²SCAN the program warned that an end may lie above its minimum, which would make the barrier from it too low. In HSE06 the path passes a well of at least 0.61 eV, which may come from a detour of the band, and only one of its tops was climbed. In r²SCAN the path passes a well of at least 0.66 eV, which may come from a detour of the band, and only one of its tops was climbed.", "HSE06": 0.38, "HISS": 0.41, "r²SCAN": 0.4}, {"member": "at a depth of 6.6 Å (O110, which was bonded to three Ga and one In)", "HSE06": 0.31, "HISS": 0.3, "r²SCAN": 0.37}], "agreement": {"margin": 0.05, "all methods": {"on_each_member's_sign": {"agree": 4, "disagree": 0, "too_close_to_tell": 1}, "on_each_pair's_order": {"agree": 7, "disagree": 0, "too_close_to_tell": 3}}, "HISS against HSE06": {"on_each_member's_sign": {"agree": 5, "disagree": 0}, "on_each_pair's_order": {"agree": 9, "disagree": 0, "too_close_to_tell": 1}, "mean_difference": 0.036, "mean_absolute_difference_as_percent_of_the_mean_size": 8.0, "mean_absolute_difference_in_changes_between_members_as_percent_of_their_mean_size": 7.8}, "r²SCAN against HSE06": {"on_each_member's_sign": {"agree": 4, "disagree": 0, "too_close_to_tell": 1}, "on_each_pair's_order": {"agree": 7, "disagree": 0, "too_close_to_tell": 3}, "mean_difference": -0.002, "mean_absolute_difference_as_percent_of_the_mean_size": 6.8, "mean_absolute_difference_in_changes_between_members_as_percent_of_their_mean_size": 9.3}}}, {"quantity": "the reverse barrier, in eV", "methods_and_checks": ["Plane-wave PAW DFT, with waves that fade out about a cutoff of 510 eV and end at 561, the one k-point (¼, ¼, ¼) and 0.01 eV of Gaussian smearing. A learned potential proposed each route, and r²SCAN and HSE06 each relaxed its ends and its elastic band, unless a member's note says otherwise. The other hybrids are single points on HSE06's path, and the other functionals on r²SCAN's. Each member has its own lowest route, so the partner atoms can differ, as well as what the series changes. A route has a start and an end. Each is this route's own local minimum, with the reactants or the products side by side, and their lowest form can lie well under it. Against 10 measured activation energies of H₂'s reaction with dangling bonds and of the H's loss, with zero-point terms, HSE06 was 0.35 eV off on average (16% of their size). That missed our marks, but beat predicting no change between like cases. The others' mean misses were: HISS 0.36 eV (17%), r²SCAN 0.39 eV (18%). At the Si and Ge of a channel, its barriers counted from H₂ in the gas were on average 0.33 eV too low (21%), and its energies to free an H atom 0.48 eV too high (18%). Some of the measured barriers count from H₂ dissolved in the oxide, which could move that first error by 0.1 eV (6%) either way. Those are all in Si, SiGe, SiC or SiO₂, and no other material's, passivant's or step's energy was checked."], "members": [{"member": "at a depth of 1.2 Å (O76, which was bonded to two Zn and one In)", "note": "The two paths differ in whether Zn59–O77 changes, so some of the functionals' spread may come from that.", "HSE06": 0.06, "HISS": 0.1, "r²SCAN": 0.04}, {"member": "at a depth of 2.3 Å (O106, which was bonded to one Ga, one In and one Zn)", "HSE06": 0.66, "HISS": 0.73, "r²SCAN": 0.62}, {"member": "at a depth of 3.2 Å (O131, which was bonded to two Ga and one Zn)", "HSE06": 1.08, "HISS": 1.18, "r²SCAN": 1.05}, {"member": "at a depth of 4.2 Å (O202, which was bonded to three Ga)", "note": "In HSE06 and r²SCAN the program warned that an end may lie above its minimum, which would make the barrier from it too low. In HSE06 the path passes a well of at least 0.61 eV, which may come from a detour of the band, and only one of its tops was climbed. In r²SCAN the path passes a well of at least 0.66 eV, which may come from a detour of the band, and only one of its tops was climbed.", "HSE06": 1.15, "HISS": 1.18, "r²SCAN": 1.19}, {"member": "at a depth of 6.6 Å (O110, which was bonded to three Ga and one In)", "HSE06": 2.17, "HISS": 2.3, "r²SCAN": 2.15}], "agreement": {"margin": 0.05, "all methods": {"on_each_member's_sign": {"agree": 4, "disagree": 0, "too_close_to_tell": 1}, "on_each_pair's_order": {"agree": 9, "disagree": 0, "too_close_to_tell": 1}}, "HISS against HSE06": {"on_each_member's_sign": {"agree": 5, "disagree": 0}, "on_each_pair's_order": {"agree": 9, "disagree": 0, "too_close_to_tell": 1}, "mean_difference": 0.074, "mean_absolute_difference_as_percent_of_the_mean_size": 7.2, "mean_absolute_difference_in_changes_between_members_as_percent_of_their_mean_size": 5.5}, "r²SCAN against HSE06": {"on_each_member's_sign": {"agree": 4, "disagree": 0, "too_close_to_tell": 1}, "on_each_pair's_order": {"agree": 10, "disagree": 0}, "mean_difference": -0.014, "mean_absolute_difference_as_percent_of_the_mean_size": 2.9, "mean_absolute_difference_in_changes_between_members_as_percent_of_their_mean_size": 3.6}}}, {"quantity": "the reaction energy, in eV", "methods_and_checks": ["Plane-wave PAW DFT, with waves that fade out about a cutoff of 510 eV and end at 561, the one k-point (¼, ¼, ¼) and 0.01 eV of Gaussian smearing. A learned potential proposed each route, and r²SCAN and HSE06 each relaxed its ends and its elastic band, unless a member's note says otherwise. The other hybrids are single points on HSE06's path, and the other functionals on r²SCAN's. Each member has its own lowest route, so the partner atoms can differ, as well as what the series changes. A route has a start and an end. Each is this route's own local minimum, with the reactants or the products side by side, and their lowest form can lie well under it. Against 10 measured activation energies of H₂'s reaction with dangling bonds and of the H's loss, with zero-point terms, HSE06 was 0.35 eV off on average (16% of their size). That missed our marks, but beat predicting no change between like cases. The others' mean misses were: HISS 0.36 eV (17%), r²SCAN 0.39 eV (18%). At the Si and Ge of a channel, its barriers counted from H₂ in the gas were on average 0.33 eV too low (21%), and its energies to free an H atom 0.48 eV too high (18%). Some of the measured barriers count from H₂ dissolved in the oxide, which could move that first error by 0.1 eV (6%) either way. Those are all in Si, SiGe, SiC or SiO₂, and no other material's, passivant's or step's energy was checked."], "members": [{"member": "at a depth of 1.2 Å (O76, which was bonded to two Zn and one In)", "note": "The two paths differ in whether Zn59–O77 changes, so some of the functionals' spread may come from that.", "HSE06": -0.01, "HISS": -0.02, "r²SCAN": 0.0}, {"member": "at a depth of 2.3 Å (O106, which was bonded to one Ga, one In and one Zn)", "HSE06": 0.71, "HISS": 0.72, "r²SCAN": 0.72}, {"member": "at a depth of 3.2 Å (O131, which was bonded to two Ga and one Zn)", "HSE06": -0.69, "HISS": -0.71, "r²SCAN": -0.7}, {"member": "at a depth of 4.2 Å (O202, which was bonded to three Ga)", "note": "In HSE06 and r²SCAN the program warned that an end may lie above its minimum, which would make the barrier from it too low. In HSE06 the path passes a well of at least 0.61 eV, which may come from a detour of the band, and only one of its tops was climbed. In r²SCAN the path passes a well of at least 0.66 eV, which may come from a detour of the band, and only one of its tops was climbed.", "HSE06": -0.77, "HISS": -0.77, "r²SCAN": -0.79}, {"member": "at a depth of 6.6 Å (O110, which was bonded to three Ga and one In)", "HSE06": -1.86, "HISS": -1.99, "r²SCAN": -1.79}], "agreement": {"margin": 0.05, "all methods": {"on_each_member's_sign": {"agree": 4, "disagree": 0, "too_close_to_tell": 1}, "on_each_pair's_order": {"agree": 10, "disagree": 0}}, "HISS against HSE06": {"on_each_member's_sign": {"agree": 4, "disagree": 0, "too_close_to_tell": 1}, "on_each_pair's_order": {"agree": 10, "disagree": 0}, "mean_difference": -0.03, "mean_absolute_difference_as_percent_of_the_mean_size": 4.2, "mean_absolute_difference_in_changes_between_members_as_percent_of_their_mean_size": 5.1}, "r²SCAN against HSE06": {"on_each_member's_sign": {"agree": 4, "disagree": 0, "too_close_to_tell": 1}, "on_each_pair's_order": {"agree": 10, "disagree": 0}, "mean_difference": 0.012, "mean_absolute_difference_as_percent_of_the_mean_size": 3.0, "mean_absolute_difference_in_changes_between_members_as_percent_of_their_mean_size": 3.4}}}]}